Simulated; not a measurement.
{"film": "Ni2Si", "face": "δ-Ni₂Si(100)", "precursor": "NiCl2", "co_reactants": ["SiH3CH3"], "about": "A calculated cycle of thermal atomic layer deposition (ALD), in growth on one face of the film itself, so it says nothing of nucleation on another material. Its values are calculated, and use a measurement only where they say so. The precursor and the process may never have been tried, and volatility wasn't calculated. * marks an adsorbed species, (g) a gas and (s) a solid. Formulas show which atoms are joined, and no multiple bonds.", "caveat": "In rev-vdW-DF2's tests of this slab with Cl, CO and an adatom, a finer k-mesh than the energies' moved an energy of adsorption by up to 0.007 eV (0.5%), a wider cell (where the site was the same) by 0.009 eV (0.7%), and more held layers by 0.07 eV (5.0%), where the percentages are of those energies' mean size. The film is taken to be this form of the crystal, though it may grow in another, or be amorphous.", "series": ["Thermal ALD on δ-Ni₂Si(100) with SiH3CH3, in which the metal's precursor changes", "Thermal ALD on δ-Ni₂Si(100) from NiCl2, in which the co-reactant changes", "Thermal ALD from NiCl2 and SiH3CH3, in which the film or its face changes"], "conditions": "NiCl2 at 10 Pa for 2 s, then SiH3CH3 at 100 Pa for 10 s, each followed by 5 s in vacuum. Single NiCl2 units are in equilibrium with larger molecules, which are taken to land as such units with no barrier.", "method": {"slab": "The slab was cut from the crystal at rev-vdW-DF2's lattice (a = 5.016, b = 3.715, c = 7.040 Å), and is 6.9 Å thick, with its lowest 44% of atoms held and Ni outermost. In rev-vdW-DF2 it had the lowest surface energy, by only 1 to 3%, of 57 endings of 9 low-index faces that aren't polar, each in its smallest cell, at chemical potentials midway between those of the film's equilibria with its two neighbouring solids.", "dft": "Plane-wave PAW DFT in our DFT code. Each adsorbed fragment and each step was calculated alone on a slab about 11 to 14 Å wide. Learned potentials proposed poses and paths, and rev-vdW-DF2 gave the structures and the adsorbates' harmonic vibrations. r²SCAN+rVV10, optB88-vdW and RPBE are single points on those. optB88-vdW is close kin to rev-vdW-DF2, so their agreement shows little. RPBE has no dispersion, and can leave a molecule unbound on those structures, which acts as a false barrier to its landing, so its kinetics means little for bulky precursors.", "network": "The steps were listed by rule: the loss of each ligand, the scissions of small fragments, chosen transfers of H and of ligands, and the ways to volatile products. A step outside that list may be faster. A metal complex or silane that any of our cycles doses is taken only in the pose in which it lands, even where a step makes it on the face. Some have a form that is lower by 0.2 to about 2 eV, so such a step can be far too slow. No step here joins C* to C2*, which can matter. ", "rates": "Harmonic transition-state theory, on the adsorbates' own modes less a saddle's lowest, with those under 50 cm⁻¹ raised to that, and ideal gases with their full entropy. There's no tunnelling, and equivalent paths count once. Diffusion and a molecule's landing in its adsorbed state are assumed to have no barrier. An atom joins or leaves a solid, with no barrier, as a bare adatom. On a flat face a lone one usually lies well above the solid, so the last ligand may leave more easily at a real step or island. A metal atom can also do so with one of the face's O, as at a kink, and in a further run with one halogen. Either can give etching, which may or may not be real. Where DFT's layers of a compound film's own elements, or of Al or Zn, gather into islands, atoms also pass straight between those and the solids, which can speed etching as well as growth, though a step's values are a lone adatom's. Other atoms first have to leave theirs.", "simulation": "Our own mean-field rate equations, with 15 sites a nm² and nothing fitted to measurements, ran from the clean face for up to 100 cycles. Residues can go on building up for thousands, so even a growth that isn't marked as still changing may later fall, or stop. By-products never return, one with a metal, Si or B but no C or H leaves no faster than its vapour pressure in that functional allows (where it isn't also a reactant, and the calculated solids and 100 Pa of O2 can make it up; RPBE's is often many powers of ten above the others', and can give false etching), and the face keeps its structure. In a cycle, residues stay on top and block the face, and a solid that their chemical potentials favour is only noted. The precursor was also run by itself, on the steps that all its cycles on this face share, and once more with its metal's carbides, nitrides, oxides and phosphides free to grow and one atomic layer of the film within reach. Any carbon of its own can also become graphite, with no barrier, in a third such run, and in no other. In those three its own O, and its N except on a nitride, are crowded as its other fragments are. No other solid has a surface of its own, so the model can miss the growth of an oxide that ends a real window. The cycles ended sooner only where they repeated exactly, or were very slow to integrate. Any others are marked as still changing if their deposit varied by over 5% plus 0.005 atoms a nm² in the last 30, unless they swing. A swing's mean can depend on the time steps. The metal and each calculated compound of the film's two elements can grow, with no barrier to nucleation or to mixing, though a bare metal atom reaches a compound only through its pure solid, and one atomic layer of the earlier film can react in each cycle, or in the whole of a reactant's run by itself. Many windows rest on that depth. Si or B that nothing takes up stays adsorbed, so its dose limits itself by assumption. Bare foreign adatoms that are under 1e-20 a site name no solid, unless the face also holds islands of them, or bare carbon chains.", "crowding": "A fragment's binding weakens as in DFT's layers of it, or of one with the same two or more atoms other than H, and steeply beyond the densest, which a small cell can make too sharp for a large ligand. Any other, and NH3, is raised by the layer's spreading pressure times its van der Waals footprint, and if it's volatile by at most its binding. Any attraction in DFT's layers is left out, unless single atoms gather into islands. A gas with a calculated vapour pressure counts as volatile above 1e-4 Pa, a sharp switch that can itself start or stop the growth. Only this cycle's own layers lend their curves, so another cycle on this face may crowd the same fragment differently. A molecule that may lie on top of the layer takes almost no room, so one that evaporates slowly can pile up past a layer. A metal complex's saddle is raised as its reactants are, and any other by the mean of its two sides. There are no hydrogen bonds between unlike species, so NH3 and H2O are hindered too much. In 5678 of our rev-vdW-DF2 calculations of a fragment or a saddle in a layer of another, made after this rule was chosen, the mean rise was 0.52 eV, and 0.80 eV by this rule, whose mean error was 0.50 eV (77% of the rises' mean size). 40% of those layers were of O, CO, Cl or F, and 75% on pure metals. A full layer can jam, since a step's products need their whole size in it, which can give a false lack of growth. Growth can be very sensitive to those sizes: making one residue 7% smaller cut one cycle's a hundredfold, and giving fragments that differ only in H their own sizes, in place of one, moved some onsets by over 200 K, in several functionals alike. The model also assumes that H crowds only H, that bare metal atoms crowd only each other, that a co-reactant's own O, N, halogen, Si, B, Al or Zn species crowd only each other (but for O beside a halide or oxide precursor), and that all the rest crowd each other. In DFT's layers those groups do crowd each other. The assumption stands in for a real layer's defects and for reactions on top of it, so the groups' amounts can add up to more than a real face holds. One further run has a single group."}, "checks_against_measurements": ["This model missed our pass mark against published processes (70% of each outcome right, and temperatures within 50 K, better than guessing their median and 75% in order). So did an earlier version, whose cases guided its changes. It ran at its own doses, on flat faces, and is fitted to no case, but wasn't built blind to any. Growth counted, self-limited or not, at any temperature that the paper tried, unless one foreign solid stayed favoured. The figures are rev-vdW-DF2's. Its new cases are too few for a pass. Of 6 processes that grew the metal, it grew it in 3, but all of those are just old cases with one more dose. In 6 that grew an oxide or a nitride, it grew no metal, but nothing else either. For 7 precursors, its temperatures of decomposition were a mean 219 K from the published ones (42% of the absolute temperature; +162 K with its sign), or 120 K (23%; +40 K) if their carbon can become graphite, against 85 K for guessing their median. Many of the published ones are only upper bounds, and one is disputed. On the old cases, which are no test of the changes, it grew the metal in 19 of the 24 that did (RPBE in 4, and rev-vdW-DF2 in 2 if every adsorbate crowds every other), and wrongly in 3 of the 11 that didn't. It was off by 78 K (16%; +58 K) in 18 lowest reported temperatures of growth, against 47 K for guessing, and by 267 K (50%; +255 K) in 8 of decomposition, or 126 K (24%; +37 K) with graphite, against 86 K. Temperatures outside 50 to 650 °C count as those ends, and without graphite 9 of the 15 precursors didn't decompose below 650 °C. Most of the processes that grew the metal burn the ligands of Ru, Rh or Ir, and none confirms the model's growth from a chloride, or of a silicide or an aluminide.", "Against the tabulated enthalpies of 26 whole reactions of 12 precursors (halides, carbonyls and RuO₄), for each molecule of precursor, the mean absolute error was 1.57 eV (47% of the mean size) in rev-vdW-DF2, 1.59 (47%) in r²SCAN+rVV10, 1.94 (57%) in optB88-vdW and 1.76 (52%) in RPBE. Every one was too far uphill in every method, so the methods' spread doesn't show this error. VASP repeated three of them in all but RPBE, and was a further 0.05 to 0.36 eV uphill (2% to 13% of the error). In rev-vdW-DF2, 93 differences between them of over 0.3 eV (5.1 on average) were 15% off, and 95% had the right sign. So rev-vdW-DF2 missed our pass mark (0.5 eV and 15%). For 3 that burn two precursors' ligands, the mean absolute error was 5.53 eV (8.9% of the mean size) in rev-vdW-DF2, 4.46 (7.1%) in r²SCAN+rVV10, 5.67 (9.1%) in optB88-vdW and 4.88 (7.8%) in RPBE. So rev-vdW-DF2 missed our pass mark (the same).", "Against 15 barriers of small molecules on Ru, Rh, Ir and NiAl, derived from measurements (three are those of functionals that match molecular beams, one of them RPBE), the mean absolute error was 0.41 eV (46% of the mean size) in rev-vdW-DF2, 0.50 (55%) in r²SCAN+rVV10, 0.35 (39%) in optB88-vdW and 0.16 (18%) in RPBE. On average rev-vdW-DF2 put the 7 from the gas 0.56 eV (77%) too low, the 5 splittings on the surface 0.29 eV (31%) too low and the 3 recombinations 0.28 eV (22%) too high. In rev-vdW-DF2, 29 differences between them of over 0.2 eV (0.87 on average) were 58% off, and 86% had the right sign. So rev-vdW-DF2 missed our pass mark (0.2 eV and 25%, with differences under 50% off and 85% right in sign). RPBE met it. Trends between faces are barely tested. No measured case had a halogen, a precursor or a large ligand, or was on Mo or a silicide.", "Against 9 binding energies of H, O and small molecules on Ru, Rh and Ir, derived from measurements, the mean absolute error was 0.33 eV (29% of the mean size) in rev-vdW-DF2, 0.49 (43%) in r²SCAN+rVV10, 0.33 (29%) in optB88-vdW and 0.29 (25%) in RPBE. In rev-vdW-DF2, all of them were too strong. RPBE's error is mostly that of NH₃ and two alkanes, which it binds too weakly or not at all. In rev-vdW-DF2, 7 differences between them of over 0.2 eV (0.61 on average) were 25% off, and 100% had the right sign. So rev-vdW-DF2 missed our pass mark (0.2 eV and 25%, with differences under 50% off and 85% right in sign). Trends between faces are barely tested. No measured case had a halogen, a precursor or a large ligand, or was on Mo or a compound."], "this_network": {"fragments": 46, "steps": {"with a saddle": 70, "dropped, since a fragment of theirs falls apart by itself": 1}, "layers": 12}, "how_steps_are_given": "Each functional's list is the reaction energy and the barrier (electronic, in eV), and log10 of the rate constant per second at 200, 300 and 400 °C. All are for the bare face, and count from reactants that lie apart, so crowding changes them. A rate is the constant times each reactant's coverage, and a landing's is for one site at its dose's pressure. The bonds and the prefactor are rev-vdW-DF2's, and the prefactor goes with the electronic barrier at 300 °C. The lists of fastest steps rank only scissions, chosen transfers and desorption, and not additions or most other reverse steps, which may be faster.", "cycle": {"simulation": "rev-vdW-DF2's at 100 °C", "outcome": "self-limited growth, off the film's composition; a dose converts or removes nearly all of the main solid within reach, so the amounts may depend on that assumed depth", "its last cycle's balance for each Ni atom, to two figures, without traces but with side reactions, which an endless supply of gas can make huge": "0.5 [NiCl2]2(g) + 3 SiH3CH3(g) → NiSi2(s) + 0.051 SiHCl3(g) + 0.15 SiH2Cl2(g) + 0.7 SiCl2(g) + 0.054 C2H4(g) + 2.9 H2(g) + 2.8 CH4(g)", "doubt": "For its gases to leave at 100 °C, the model's crowding has to weaken their binding: SiCl2's by at least 1.3 eV. On a real face they may stay, or react in another way.", "route": "One closed route along that cycle's net flows, for one unit of NiSi2. Others run beside it, so its net reaction needn't be the balance.", "net": {"reaction": "1/2 [NiCl2]2(g) + 3 SiH3CH3(g) → NiSi2(s) + SiCl2(g) + 3 H2(g) + 3 CH4(g)", "electronic energy, and free energy at 200, 300 and 400 °C with each gas at 1 bar, in eV": {"rev-vdW-DF2": [-3.26, -4.86, -5.19, -5.52], "r²SCAN+rVV10": [-2.64, -4.25, -4.58, -4.91], "optB88-vdW": [-2.84, -4.45, -4.78, -5.11], "RPBE": [-2.64, -4.24, -4.57, -4.91]}, "agreement": "The functionals agree on the sign at 300 °C, where they differ by up to 0.62 eV, or 13% of its mean size.", "by_other_methods": {"about": "Enthalpy at 298 K, partly from measurement. The gases and the solid's free atoms are in each method, in Gaussians, with rev-vdW-DF2's vibrations. The atoms condense by their elements' measured enthalpies of sublimation (CRC Handbook, 2000), and a compound forms from its elements in rev-vdW-DF2. It has no spin–orbit coupling, whose lowering of a heavy atom would put deposition further downhill. No rate or simulation uses it. Against the tabulated enthalpies of 12 reductions of gaseous halides and oxides by H₂, the mean absolute error was 0.46 eV (20% of the mean size) in ωB97M-V, 0.55 (23%) in ωB97M(2) and 0.35 (15%) in CCSD(T). So ωB97M-V missed our pass mark (0.5 eV and 15%). On the 26 reactions by which the slabs' methods were checked, the mean absolute error was 0.72 eV (21% of the mean size) in ωB97M-V, 0.85 (25%) in ωB97M(2) and 0.32 (9.4%) in CCSD(T). On the 3 that burn ligands, the mean absolute error was 1.68 eV (2.7% of the mean size) in ωB97M-V, 1.68 (2.7%) in ωB97M(2) and 0.32 (2.1%) in CCSD(T) (on the 1 that gave a value). No scored case had Rh or Ir. The double hybrid ωB97M(2) can break down on Ni and Co complexes: it gives 4.0 eV for Ni(CO)4 → Ni + 4 CO, over twice CCSD(T)'s 1.9. No scored case had Co.", "enthalpy_at_25_°C_eV": {"ωB97M-V": -2.6, "ωB97M(2)": -2.4}}}, "doses": [{"dose": "NiCl2", "sum": "1/2 [NiCl2]2(g) + 3/2 Si* → 1/2 Ni2Si(s) + SiCl2(g)", "steps": [{"step": "[NiCl2]2(g) → 2 NiCl2*", "times": "1/2", "rev-vdW-DF2": [-6.69, 0.0, 3.5, 2.4, 1.1], "r²SCAN+rVV10": [0.0], "optB88-vdW": [-6.52, 0.0, 3.4, 2.2, 0.9], "RPBE": [-4.82, 0.0, 0.0, -1.1, -2.0]}, {"step": "NiCl2* + Si* → NiCl* + SiCl*", "note": "Its top is the highest of several saddles.", "rev-vdW-DF2": [0.03, 0.25, 10.1, 10.5, 10.9], "r²SCAN+rVV10": [0.01, 0.23, 10.2, 10.6, 10.9], "optB88-vdW": [0.05, 0.25, 10.0, 10.5, 10.8], "RPBE": [-0.15, 0.32, 9.3, 9.9, 10.3], "bonds_at_the_saddle": "Ni–Cl 2.33 Å, Cl–Si 2.99 Å", "log10_prefactor": 12.7}, {"step": "NiCl* → Ni* + Cl*", "rev-vdW-DF2": [0.12, 0.25, 9.9, 10.3, 10.7], "r²SCAN+rVV10": [0.23, 0.35, 8.9, 9.5, 10.0], "optB88-vdW": [0.05, 0.2, 10.4, 10.8, 11.1], "RPBE": [0.07, 0.21, 10.3, 10.7, 11.0], "bonds_at_the_saddle": "Ni–Cl 3.02 Å", "log10_prefactor": 12.6}, {"step": "SiCl* + Cl* → SiCl2*", "rev-vdW-DF2": [0.13, 0.24, 9.9, 10.3, 10.6], "r²SCAN+rVV10": [0.01, 0.18, 10.5, 10.8, 11.1], "optB88-vdW": [0.16, 0.25, 9.8, 10.2, 10.5], "RPBE": [0.35, 0.44, 7.7, 8.5, 9.1], "bonds_at_the_saddle": "Si–Cl 2.75 Å", "log10_prefactor": 12.4}, {"step": "SiCl2* → SiCl2(g)", "rev-vdW-DF2": [-10.8, -5.9, -2.6], "r²SCAN+rVV10": [3.21, 3.21, -16.2, -10.5, -6.4], "optB88-vdW": [2.56, 2.56, -9.3, -4.7, -1.5], "RPBE": [1.88, 1.88, -2.0, 1.3], "log10_prefactor": 17.8}, {"step": "Ni* → Ni(s)", "reaction_energy_eV": {"rev-vdW-DF2": -0.06, "r²SCAN+rVV10": -0.2, "optB88-vdW": -0.02, "RPBE": 0.08}}, {"step": "1/2 Ni(s) + Si* → 1/2 NiSi2(s)", "times": "2", "reaction_energy_eV": {"rev-vdW-DF2": -0.05, "r²SCAN+rVV10": -0.16, "optB88-vdW": -0.03, "RPBE": 0.04}}, {"step": "2/3 NiSi2(s) → 1/3 Ni2Si(s) + Si*", "times": "3/2", "reaction_energy_eV": {"rev-vdW-DF2": -0.32, "r²SCAN+rVV10": -0.2, "optB88-vdW": -0.32, "RPBE": -0.39}}]}, {"dose": "SiH3CH3", "sum": "1/2 Ni2Si(s) + 3 SiH3CH3(g) → NiSi2(s) + 3 H2(g) + 3 CH4(g) + 3/2 Si*", "steps": [{"step": "SiH3CH3(g) → SiH3CH3*", "times": "3", "rev-vdW-DF2": [-1.8, 0.0, 5.1, 5.0, 5.0], "r²SCAN+rVV10": [-2.1, 0.0, 5.1, 5.0, 5.0], "optB88-vdW": [-1.67, 0.0, 5.1, 5.0, 5.0], "RPBE": [-1.05, 0.0, 5.1, 5.0, 5.0]}, {"step": "SiH3CH3* → SiH2CH3* + H*", "times": "3", "rev-vdW-DF2": [-0.46, 0.19, 11.5, 11.9, 12.1], "r²SCAN+rVV10": [-0.55, 0.22, 11.2, 11.6, 11.8], "optB88-vdW": [-0.32, 0.21, 11.3, 11.6, 11.9], "RPBE": [-0.39, 0.17, 11.7, 12.0, 12.2], "bonds_at_the_saddle": "Si–H 2.19 Å", "log10_prefactor": 13.5}, {"step": "SiH2CH3* → SiHCH3* + H*", "times": "3", "rev-vdW-DF2": [0.37, 0.37, 9.8, 10.5, 11.0], "r²SCAN+rVV10": [0.42, 0.42, 9.3, 10.1, 10.6], "optB88-vdW": [0.39, 0.39, 9.5, 10.3, 10.7], "RPBE": [0.34, 0.34, 10.1, 10.7, 11.1], "bonds_at_the_saddle": "Si–H 2.38 Å", "log10_prefactor": 13.7}, {"step": "SiHCH3* → SiCH3* + H*", "times": "3", "rev-vdW-DF2": [0.05, 0.3, 10.7, 11.2, 11.6], "r²SCAN+rVV10": [0.06, 0.33, 10.3, 10.9, 11.3], "optB88-vdW": [0.08, 0.33, 10.4, 10.9, 11.3], "RPBE": [-0.04, 0.27, 11.0, 11.5, 11.8], "bonds_at_the_saddle": "Si–H 2.33 Å", "log10_prefactor": 13.8}, {"step": "SiCH3* → CH3* + Si*", "times": "3", "rev-vdW-DF2": [0.39, 0.92, 3.4, 5.0, 6.2], "r²SCAN+rVV10": [0.52, 1.13, 1.1, 3.2, 4.6], "optB88-vdW": [0.4, 0.92, 3.4, 5.1, 6.2], "RPBE": [0.49, 0.94, 3.1, 4.9, 6.0], "bonds_at_the_saddle": "C–Si 2.45 Å", "log10_prefactor": 13.1}, {"step": "1/3 Ni2Si(s) + Si* → 2/3 NiSi2(s)", "times": "3/2", "reaction_energy_eV": {"rev-vdW-DF2": 0.32, "r²SCAN+rVV10": 0.2, "optB88-vdW": 0.32, "RPBE": 0.39}}, {"step": "CH3* + H* → CH4*", "times": "3", "rev-vdW-DF2": [-0.26, 0.57, 8.0, 9.1, 9.9], "r²SCAN+rVV10": [-0.22, 0.65, 7.1, 8.4, 9.3], "optB88-vdW": [-0.35, 0.56, 8.1, 9.2, 9.9], "RPBE": [-0.47, 0.45, 9.3, 10.2, 10.8], "bonds_at_the_saddle": "C–H 1.71 Å", "log10_prefactor": 14.1}, {"step": "CH4* → CH4(g)", "times": "3", "rev-vdW-DF2": [0.25, 0.25, 11.2, 11.5, 11.7], "r²SCAN+rVV10": [0.36, 0.36, 10.1, 10.6, 10.9], "optB88-vdW": [0.26, 0.26, 11.2, 11.5, 11.7], "RPBE": [-0.08, 0.0, 13.0, 13.1, 13.1], "log10_prefactor": 13.8}, {"step": "2 H* → H2*", "times": "3", "rev-vdW-DF2": [-0.04, 0.4, 9.3, 10.1, 10.7], "r²SCAN+rVV10": [-0.05, 0.37, 9.7, 10.4, 10.9], "optB88-vdW": [-0.09, 0.4, 9.4, 10.2, 10.7], "RPBE": [-0.01, 0.47, 8.7, 9.6, 10.2], "bonds_at_the_saddle": "H–H 1.59 Å", "log10_prefactor": 13.7}, {"step": "H2* → H2(g)", "times": "3", "rev-vdW-DF2": [0.58, 0.58, 9.0, 9.9, 10.6], "r²SCAN+rVV10": [0.73, 0.73, 7.4, 8.6, 9.5], "optB88-vdW": [0.52, 0.52, 9.7, 10.5, 11.1], "RPBE": [0.37, 0.37, 11.2, 11.7, 12.1], "log10_prefactor": 15.0}]}]}, "competing_reactions": {"fastest_steps_of_each_reactant_and_ligand": {"NiCl2*": [{"step": "NiCl2* → NiCl* + Cl*", "rev-vdW-DF2": [-0.18, 0.22, 10.5, 10.9, 11.2], "r²SCAN+rVV10": [-0.25, 0.22, 10.4, 10.8, 11.1], "optB88-vdW": [-0.13, 0.24, 10.2, 10.7, 11.0], "RPBE": [-0.12, 0.22, 10.4, 10.8, 11.1], "bonds_at_the_saddle": "Ni–Cl 2.87 Å", "log10_prefactor": 12.8}, {"step": "NiCl2* + Si* → NiCl* + SiCl*", "values": "as above"}, {"step": "NiCl2* + SiH3* → NiCl* + SiH3Cl*", "note": "In DFT further bonds parted beyond its top.", "rev-vdW-DF2": [0.38, 1.07, 1.6, 3.7, 5.1], "r²SCAN+rVV10": [0.45, 1.25, -0.3, 2.0, 3.7], "optB88-vdW": [0.33, 0.92, 3.2, 5.0, 6.2], "RPBE": [0.31, 0.96, 4.6, 5.9], "bonds_at_the_saddle": "Ni–Cl 2.94 Å, Cl–Si 2.52 Å", "log10_prefactor": 13.0}, {"step": "NiCl2* → NiCl2(g)", "rev-vdW-DF2": [3.88, 3.88, -23.6, -16.5, -11.6], "r²SCAN+rVV10": [3.69, 3.69, -21.6, -14.9, -10.2], "optB88-vdW": [3.79, 3.79, -22.5, -15.7, -10.9], "RPBE": [2.74, 2.74, -11.5, -6.5, -3.1], "log10_prefactor": 17.6}], "SiH3CH3*": [{"step": "SiH3CH3* → SiH2CH3* + H*", "values": "as above"}, {"step": "SiH3CH3* → SiH3* + CH3*", "rev-vdW-DF2": [-0.04, 0.93, 3.2, 4.8, 6.0], "r²SCAN+rVV10": [-0.16, 0.93, 3.1, 4.8, 6.0], "optB88-vdW": [0.1, 0.99, 2.5, 4.3, 5.5], "RPBE": [0.16, 1.12, 1.2, 3.2, 4.6], "bonds_at_the_saddle": "C–Si 3.36 Å", "log10_prefactor": 13.0}, {"step": "SiH3CH3* → SiH3CH3(g)", "rev-vdW-DF2": [1.8, 1.8, -2.4, 0.9, 3.1], "r²SCAN+rVV10": [2.1, 2.1, -5.6, -1.8, 0.9], "optB88-vdW": [1.67, 1.67, -1.0, 2.0, 4.1], "RPBE": [1.05, 1.05, 5.6, 7.5, 8.7], "log10_prefactor": 16.7}]}, "the_precursor_alone": {"about": "One dose and purge of the precursor on the clean face at 400 °C, in rev-vdW-DF2's simulation.", "gases_given_off_less_taken_up_per_nm2": {"NiCl2(g)": -29, "Cl2(g)": 16, "SiCl4(g)": 5.0, "[NiCl2]2(g)": -0.12}, "left_on_each_nm2": {"Ni*": 3.8, "NiCl2*": 3.4, "Cl*": 0.57, "NiCl*": 0.13}, "doubt": "For its gases to leave at 400 °C, the model's crowding has to weaken their binding: Cl2's by at least 2.0 eV. On a real face they may stay, or react in another way.", "one_of_its_routes": "NiCl2(g) → Ni(s) + Cl2(g)", "steps": [{"step": "NiCl2(g) → NiCl2*", "rev-vdW-DF2": [-3.88, 0.0, 3.4, 3.8, 3.8], "r²SCAN+rVV10": [-3.69, 0.0, 3.2, 3.8, 3.8], "optB88-vdW": [-3.79, 0.0, 3.5, 3.8, 3.8], "RPBE": [-2.74, 0.0, 3.9, 3.8, 3.8]}, {"step": "NiCl2* → NiCl* + Cl*", "values": "as above"}, {"step": "NiCl* → Ni* + Cl*", "values": "as above"}, {"step": "2 Cl* → Cl2(g)", "note": "No minimum was found for Cl2*, whose pieces stand for it.", "rev-vdW-DF2": [4.29, 4.29, -29.4, -21.6, -16.1], "r²SCAN+rVV10": [4.76, 4.76, -34.3, -25.7, -19.6], "optB88-vdW": [4.29, 4.29, -29.3, -21.5, -16.0], "RPBE": [3.57, 3.57, -21.7, -15.2, -10.7], "log10_prefactor": 16.2}, {"step": "Ni* → Ni(s)", "values": "as above"}]}, "by_thermodynamics": {"about": "Each reactant's most favourable overall reaction by itself or with the film, whatever its rate, among the calculated solids and this network's gases, by rev-vdW-DF2's free energy at 300 °C.", "NiCl2": {"reaction": "55/14 Ni2Si(s) + NiCl2(g) → 2/7 Ni31Si12(s) + 1/2 SiCl4(g)", "electronic energy, and free energy at 200, 300 and 400 °C with each gas at 1 bar, in eV": {"rev-vdW-DF2": [-2.46, -1.95, -1.85, -1.75], "r²SCAN+rVV10": [-2.12, -1.62, -1.51, -1.41], "optB88-vdW": [-2.48, -1.97, -1.86, -1.76], "RPBE": [-1.92, -1.41, -1.31, -1.21]}, "agreement": "The functionals agree on the sign at 300 °C, where they differ by up to 0.55 eV, or 34% of its mean size."}, "SiH3CH3": {"reaction": "SiH3CH3(g) → SiC(s) + 3 H2(g)", "electronic energy, and free energy at 200, 300 and 400 °C with each gas at 1 bar, in eV": {"rev-vdW-DF2": [-0.01, -1.2, -1.38, -1.57], "r²SCAN+rVV10": [0.08, -1.11, -1.29, -1.48], "optB88-vdW": [0.03, -1.17, -1.35, -1.53], "RPBE": [0.6, -0.59, -0.77, -0.96]}, "agreement": "The functionals agree on the sign at 300 °C, where they differ by up to 0.61 eV, or 51% of its mean size."}}, "decomposition_in_the_gas": {"method": "Single points in Gaussian bases in our DFT code, on PBE0-D3(BJ) structures, for the single steps that a search with the learned potential OrbMol-v2 found likeliest. Saddles have transition-state theory's rates, and bonds that break without one a ceiling, from rejoining at every collision. The rates are for 10 Pa of the vapour in 100 Pa of N2, and are forward ones alone, so less is lost where the products rejoin. Surfaces, chains and routes of several steps aren't counted, and can be far faster. Against 5 measured rates of silanes' and aluminium alkyls' eliminations at high pressure, the rates were off by a mean factor of 18.1 in ωB97M-V, 19.8 in PBE0-D3(BJ) and 86.0 in r²SCAN-D4. As free-energy barriers, in ωB97M-V, 8 differences between them of over 0.2 eV (0.68 on average) were 29% off, and 100% had the right sign. So ωB97M-V missed our pass mark (tenfold, with differences under 50% off and 85% right in sign). No transition metal's rate was checked, nor the slowing at low pressure. These rates aren't in the simulation.", "NiCl2": {"fastest_at_400_°C": "NiCl2 → NiCl + Cl", "doubts": ["These are the rates of the route through single NiCl2 alone, and neither the vapour's rate nor a ceiling on it: at 300 °C it's mostly oligomers, which may decompose far faster by themselves."], "log10 of the calculated channels' forward rate per second at 200, 300 and 400 °C": {"ωB97M-V": [-29.8, -21.9, -16.8], "PBE0-D3(BJ)": [-31.4, -23.2, -17.9], "r²SCAN-D4": [-35.1, -26.2, -20.6], "ωB97M(2)": [-28.6, -20.9, -16.0], "CCSD(T)": [-32.5, -24.1, -18.7]}, "notes_on_the_results": {"doubts": ["The splitting of Ni2Cl4 isn't counted as decomposition. In ωB97M-V, under 0.1% of the formula units in 10 Pa are single NiCl2 at 100 °C, and 96.7% at 400 °C. The total lacks their reactions with each other, and the oligomers' own channels."]}}, "SiH3CH3": {"fastest_at_400_°C": "SiH3CH3 → SiHCH3 + H2", "doubts": ["This molecule is one of the check's. At 915 °C and high pressure, ωB97M-V's rate for single molecules is 1.8 times too slow."], "log10 of the calculated channels' forward rate per second at 200, 300 and 400 °C": {"ωB97M-V": [-14.1, -9.2, -5.7], "PBE0-D3(BJ)": [-12.9, -8.2, -4.9], "r²SCAN-D4": [-12.6, -7.9, -4.7], "ωB97M(2)": [-15.1, -10.0, -6.4], "CCSD(T)": [-14.6, -9.5, -6.0]}}}}, "simulated_growth": {"about": "Simulated every 25 °C. Growth is the metal's atoms a nm² in the last cycle, and counts from 0.15. It's unlimited, as in chemical vapour deposition, if it's over 30 or if a dose of the precursor by itself still deposits over a quarter as much after 200 to 1,900 s of it, on the shared steps, which lack any traps or routes that this cycle's add. That deposit may then still be changing, by tenfold or more. What one reactant deposits otherwise is named at about that share, and etching is a net loss of the metal. Such rates assume an endless supply of gas. Self-limited growth needn't be saturated, since the cycle may clear the residues that stop a reactant by itself. A window is where growth is self-limited, the metal's share of the deposit is within 9 at.% of the film's, the precursor doesn't go on depositing with its residues, and no foreign solid is named. One is named only if it's favoured at the end of every dose (in unlimited growth, of the precursor's), among the elements and the incomplete set of compounds, nearly all binary, that were calculated. The face also has to hold over one atom a nm² of each of its foreign elements, even if only in whole ligands, so a solid may be favoured within a window too. Of several, the one that gains most for each of its atoms is named, though another may be more stable. Where the cycles swing, and no solid passes that test in all of them, one that passes it in over half of them is named. All four functionals put every checked deposition from a halide, a carbonyl or RuO4 too far uphill, by about half of its enthalpy's mean size, so a lack of growth, or etching, may be false even where they agree.", "doubt": "For this halide the functionals may err downhill. rev-vdW-DF2's enthalpy of NiCl2(g) → Ni(s) + Cl2(g) at 25 °C is 0.29 eV, 63% under CCSD(T)'s 0.78 (which uses the metal's measured sublimation), and optB88-vdW's is near it. So their growth, above all by the precursor alone, may be false or begin too cold. Any metal from the precursor by itself grows at this compound face's rates, though it would soon cover the face, so such growth may be false. In rev-vdW-DF2 NiCl2's dose is over 10,000 times its vapour pressure at 50 to 275 °C, so it would probably just condense there. The model doesn't let it, so any growth there may be false. Growth counts as self-limited at 225 to 250 °C in r²SCAN+rVV10; 425 to 650 °C in RPBE, though it's unlimited at a lower temperature. Only thresholds tell the two apart, so it may still rise in step with the dose. At 75 °C in r²SCAN+rVV10 the cycles don't settle, but swing, and their mean is given. Such swings need the model's uniform layer, and may not be real. In rev-vdW-DF2 at 50 to 400 °C a dose converts or removes nearly all of the main solid in the one layer within reach, so with a deeper reach it might go on. Near or below the simulated amounts of Si*, DFT's layers rebuild the face or react, so their saturation is unsure, and a real face may go on reacting.", "rev-vdW-DF2": {"outcomes": {"50 to 100 °C": "self-limited growth, off the film's composition; a dose converts or removes nearly all of the main solid within reach, so the amounts may depend on that assumed depth", "125 to 150 °C": "self-limited growth, off the film's composition, with solid C favoured; a dose converts or removes nearly all of the main solid within reach, so the amounts may depend on that assumed depth", "175 to 650 °C": "unlimited growth, off the film's composition, with solid C favoured; a dose converts or removes nearly all of the main solid within reach, so the amounts may depend on that assumed depth"}, "°C": [100, 150, 200, 250, 300, 350, 400], "Ni in a cycle": [16, 30, 31, 33, 47, 54, 58], "Si in a cycle": [31, 59, 62, 65, 94, 110, 120], "Ni from the precursor alone": [0, 0.089, 0.76, 3.0, 6.7, 11, 16]}, "r²SCAN+rVV10": {"outcomes": {"50 °C": "self-limited growth, off the film's composition", "75 °C": "self-limited growth, with solid C favoured", "100 °C": "self-limited growth, off the film's composition; a dose converts or removes nearly all of the main solid within reach, so the amounts may depend on that assumed depth", "125 to 150 °C": "self-limited growth, off the film's composition, with solid C favoured; a dose converts or removes nearly all of the main solid within reach, so the amounts may depend on that assumed depth", "175 to 200 °C": "unlimited growth, off the film's composition, with solid C favoured; a dose converts or removes nearly all of the main solid within reach, so the amounts may depend on that assumed depth", "225 to 250 °C": "self-limited growth, off the film's composition, with solid C favoured; a dose converts or removes nearly all of the main solid within reach, so the amounts may depend on that assumed depth", "275 to 650 °C": "unlimited growth, off the film's composition, with solid C favoured; a dose converts or removes nearly all of the main solid within reach, so the amounts may depend on that assumed depth"}, "°C": [100, 150, 200, 250, 300, 350, 400], "Ni in a cycle": [22, 29, 31, 30, 39, 50, 48], "Si in a cycle": [43, 59, 61, 60, 79, 100, 97], "Ni from the precursor alone": [0, 0, 0.02, 0, 0, 0, 0], "where_the_layer_swings_from_cycle_to_cycle_so_that_the_last_ones'_mean_is_given": "75 °C"}, "optB88-vdW": {"outcomes": {"50 to 125 °C": "self-limited growth, off the film's composition; a dose converts or removes nearly all of the main solid within reach, so the amounts may depend on that assumed depth", "150 to 200 °C": "self-limited growth, off the film's composition, with solid C favoured; a dose converts or removes nearly all of the main solid within reach, so the amounts may depend on that assumed depth", "225 to 650 °C": "unlimited growth, off the film's composition, with solid C favoured; a dose converts or removes nearly all of the main solid within reach, so the amounts may depend on that assumed depth"}, "°C": [100, 150, 200, 250, 300, 350, 400], "Ni in a cycle": [18, 29, 30, 41, 45, 44, 45], "Si in a cycle": [37, 58, 60, 81, 90, 88, 89], "Ni from the precursor alone": [0, 0.03, 0.068, 0.3, 0.74, 2.4]}, "RPBE": {"outcomes": {"50 °C": "self-limited growth, off the film's composition", "75 °C": "self-limited growth, with solid C favoured; a dose converts or removes nearly all of the main solid within reach, so the amounts may depend on that assumed depth", "100 to 200 °C": "self-limited growth, off the film's composition; a dose converts or removes nearly all of the main solid within reach, so the amounts may depend on that assumed depth", "225 to 300 °C": "self-limited growth, off the film's composition, with solid C favoured; a dose converts or removes nearly all of the main solid within reach, so the amounts may depend on that assumed depth", "325 to 400 °C": "unlimited growth, off the film's composition, with solid C favoured; a dose converts or removes nearly all of the main solid within reach, so the amounts may depend on that assumed depth", "425 to 650 °C": "self-limited growth, off the film's composition, with solid C favoured; a dose converts or removes nearly all of the main solid within reach, so the amounts may depend on that assumed depth"}, "°C": [100, 150, 200, 250, 300, 350, 400], "Ni in a cycle": [20, 23, 25, 24, 28, 39, 32], "Si in a cycle": [40, 47, 50, 49, 56, 78, 65], "Ni from the precursor alone": [0, 0, 0, 0, 0, 0, 0]}, "rev-vdW-DF2, if every adsorbate crowds every other": {"50 to 125 °C": "no growth of Ni2Si, with solid NiCl2 favoured", "150 °C": "self-limited growth, off the film's composition", "175 to 275 °C": "self-limited growth, off the film's composition; a dose converts or removes nearly all of the main solid within reach, so the amounts may depend on that assumed depth", "300 °C": "unlimited growth, off the film's composition, with solid NiCl2 favoured; a dose converts or removes nearly all of the main solid within reach, so the amounts may depend on that assumed depth", "325 to 650 °C": "unlimited growth, off the film's composition; a dose converts or removes nearly all of the main solid within reach, so the amounts may depend on that assumed depth"}, "rev-vdW-DF2, if a metal atom can join or leave the film with one halogen, as at a kink": {"50 to 125 °C": "self-limited growth, off the film's composition; a dose converts or removes nearly all of the main solid within reach, so the amounts may depend on that assumed depth", "150 to 650 °C": "unlimited growth, off the film's composition, with solid C favoured; a dose converts or removes nearly all of the main solid within reach, so the amounts may depend on that assumed depth"}}, "one_simulated_cycle": {"about": "Cycle 11 of rev-vdW-DF2's simulation at 100 °C, on each nm². Only the largest amounts are given.", "doses": [{"dose": "NiCl2", "gases_given_off_less_taken_up": {"SiCl2(g)": 11, "[NiCl2]2(g)": -7.8, "SiCl4(g)": 0.16, "SiHCl3(g)": 0.15, "C2H2(g)": 0.02, "NiCl2(g)": 0.014, "C2H4(g)": 0.0092}, "left_after_its_purge": {"Cl*": 6.8, "SiCl3*": 1.8, "SiCl*": 1.3, "SiCl2*": 1.1, "C2*": 0.091, "CHC*": 0.072}, "change_in_solids": {"Ni2Si(s)": 10, "NiSi2(s)": -5.0, "Ni3Si2(s)": 0.024}}, {"dose": "SiH3CH3", "gases_given_off_less_taken_up": {"SiH3CH3(g)": -46, "H2(g)": 45, "CH4(g)": 43, "SiH2Cl2(g)": 2.4, "C2H4(g)": 0.83, "SiHCl3(g)": 0.64, "SiCl3CH3(g)": 0.54}, "left_after_its_purge": {"Si*": 15, "Cl*": 7.0, "CH2C*": 0.12, "CHC*": 0.071}, "change_in_solids": {"NiSi2(s)": 20, "Ni2Si(s)": -10, "Ni3Si2(s)": -0.024}}]}, "simulated_window_up_to_400_°C": {"rev-vdW-DF2": "none", "r²SCAN+rVV10": "none", "optB88-vdW": "none", "RPBE": "none", "agreement": "No functional has one.", "rev-vdW-DF2, if every adsorbate crowds every other": "none", "rev-vdW-DF2, if a metal atom can join or leave the film with one halogen, as at a kink": "none", "self-limited growth, without the window's other conditions": {"rev-vdW-DF2": "50 to 150 °C", "r²SCAN+rVV10": "50 to 150 and 225 to 250 °C", "optB88-vdW": "50 to 200 °C", "RPBE": "50 to 300 °C"}}}